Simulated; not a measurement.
{"formula": "La2CuGaS5", "space_group": "Cmc2_1", "property": "electric field gradients and quadrupole couplings", "method": {"name": "r²SCAN", "program": "dft", "known_error": "In our tests on 74 crystals, 83 quadrupole couplings of various elements lay typically 10% from the measured ones, and within 25% four times in five, though small ones can be far off."}, "notes": ["The gradients are for atoms at rest. Vzz is the tensor's principal value of largest size. A coupling is the size of eQVzz/h, for the isotope's tabulated quadrupole moment Q (Stone, IAEA, INDC(NDS)-0833, 2021). A site's number counts its element's sites in the structure's order.", "The remaining notes are on the crystal's structure and ground state.", "r²SCAN puts Cu's and Ag's filled d levels too high, so such a compound's gap is typically 0.6 to 1.1 eV too narrow, and can close."], "caution": "Some of these results are doubtful; see the notes after them.", "structure": {"cell": {"a": 3.929, "b": 17.292, "c": 11.519}, "sites": [["La", "4a", 0, 0.1158, 0], ["La", "4a", 0, 0.1342, 0.3825], ["Cu", "4a", 0, 0.2435, 0.604], ["Ga", "4a", 0, 0.4281, 0.2326], ["S", "4a", 0, 0.0441, 0.6299], ["S", "4a", 0, 0.2918, 0.0264], ["S", "4a", 0, 0.3173, 0.3365], ["S", "4a", 0, 0.3592, 0.6878], ["S", "4a", 0, 0.4977, 0.9007]], "relaxed_in": "r²SCAN", "starting_structure": "a calculated one from the Alexandria database"}, "values": {"sites": {"La1": {"Vzz_1e21_V_per_m2": 4.92, "asymmetry": 0.17, "isotope": "139La", "quadrupole_coupling_size_MHz": 24.5, "highest_NQR_line_MHz": 5.24}, "La2": {"Vzz_1e21_V_per_m2": 7.25, "asymmetry": 0.84, "isotope": "139La", "quadrupole_coupling_size_MHz": 36.1, "highest_NQR_line_MHz": 7.16}, "Cu": {"Vzz_1e21_V_per_m2": 7.66, "asymmetry": 0.1, "Vzz_axis": "at 84° to its shortest bond (to S)", "isotope": "63Cu", "quadrupole_coupling_size_MHz": 40.8, "highest_NQR_line_MHz": 20.4}, "Ga": {"Vzz_1e21_V_per_m2": -2.56, "asymmetry": 0.97, "isotope": "69Ga", "quadrupole_coupling_size_MHz": 10.6, "highest_NQR_line_MHz": 6.07}, "S1": {"Vzz_1e21_V_per_m2": -10.9, "asymmetry": 1.0, "isotope": "33S", "quadrupole_coupling_size_MHz": 18.3, "highest_NQR_line_MHz": 10.6}, "S2": {"Vzz_1e21_V_per_m2": -5.32, "asymmetry": 0.81, "isotope": "33S", "quadrupole_coupling_size_MHz": 8.93, "highest_NQR_line_MHz": 4.93}, "S3": {"Vzz_1e21_V_per_m2": 9.4, "asymmetry": 0.1, "isotope": "33S", "quadrupole_coupling_size_MHz": 15.8, "highest_NQR_line_MHz": 7.91}, "S4": {"Vzz_1e21_V_per_m2": 2.35, "asymmetry": 0.23, "isotope": "33S", "quadrupole_coupling_size_MHz": 3.94, "highest_NQR_line_MHz": 1.99}, "S5": {"Vzz_1e21_V_per_m2": 5.39, "asymmetry": 0.05, "isotope": "33S", "quadrupole_coupling_size_MHz": 9.05, "highest_NQR_line_MHz": 4.52}}}, "ground_state": {"method": "r²SCAN", "program": "dft", "energy_above_hull_meV_per_atom": 49, "magnetic_order": "none"}, "notes_on_the_results": {"notes": ["Among the atoms of Cu, Vzz lies along 2 different directions.", "By Löwdin's projections, Cu's d orbitals hold 9.75 electrons, and dxy + dx²−y² − (dxz + dyz)/2 − dz² is −0.08, with z along the axis of Vzz. These counts move charge from anions to cations, so they compare only between sites with like neighbours, and to about 0.03 electron. A positive imbalance makes Vzz more positive, but uneven p orbitals, which aren't counted, often outweigh it.", "Where the asymmetry is near 1, Vzz's sign and axis say little."]}, "run_times": {"this_property": ["r²SCAN single point with electric field gradients (18 atoms, 120 k-points): 45 s on 4 vCPUs (AMD EPYC).", "r²SCAN single point (18 atoms, 120 k-points): 69 s on 4 vCPUs (AMD EPYC).", "Together these used 7.6 vCPU-minutes."]}}